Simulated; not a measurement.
{"formula": "Tl2PdBr3F", "space_group": "Amm2", "property": "Bader charges", "method": {"name": "r²SCAN+rVV10, with Bader's analysis of the density", "program": "our DFT code", "known_error": "In our tests on over 100 crystals, our DFT code's and VASP's mean charges of an element differed by 0.01 e in the median, and by about 0.3 e at most, in perchlorates, where our DFT code's match a calculation with all the electrons."}, "notes": ["Sites are numbered by element in the order of the structure's list, and are given only where an element's atoms differ by 0.05 e or more.", "A Bader charge is not an oxidation state: in a salt it's usually smaller, and in an alloy it also counts how the atoms share the space.", "Our own script averages the atoms' charges, and gives any maximum of the density on a bond between two like atoms of a non-metal or metalloid to those atoms.", "The values leave out spin–orbit coupling."], "caution": "The crystal's structure or ground state is in some doubt; see the notes after the results.", "structure": {"cell": {"a": 4.049, "b": 8.909, "c": 10.905}, "sites": [["Tl", "4d", 0, 0.2063, 0], ["Pd", "2b", 0.5, 0, 0.247], ["Br", "2b", 0.5, 0, 0.4662], ["Br", "4e", 0.5, 0.225, 0.7448], ["F", "2b", 0.5, 0, 0.0601]], "relaxed_in": "r²SCAN+rVV10", "starting_structure": "a calculated one, made by putting other elements into a structure from the Materials Project or the Crystallography Open Database and relaxing it with the learned potential PET-OMat"}, "values": {"mean_charges_e": {"Tl": 0.74, "Pd": 0.57, "Br": -0.44, "F": -0.73}, "charges_of_unlike_sites_e": {"Br1": -0.41, "Br2": -0.46}, "mean_basin_volumes_Å3": {"Tl": 29.5, "Pd": 21.1, "Br": 33.5, "F": 13.8}}, "ground_state": {"method": "r²SCAN+rVV10", "program": "our DFT code", "energy_above_hull_meV_per_atom": 21, "magnetic_order": "none"}, "notes_on_the_results": {"notes": ["The remaining notes are on the crystal's structure and ground state.", "In our tests on compounds of Rh, Ir, Pd, Pt or Au with oxygen or a halogen, so narrow a gap in r²SCAN+rVV10 was typically 45 to 65% narrower than HSE06's, which may itself be too wide."]}, "run_times": {"this_property": ["Our DFT code, r²SCAN+rVV10 single point with Bader charges (7 atoms, 216 k-points): 37 s on 4 vCPUs (Intel Xeon)."]}}